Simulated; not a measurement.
{"material": "amorphous SiO₂/largely crystalline HfO₂ with an oxide layer of 50% Ca and 50% Y", "family": "dipole layers between amorphous silica and largely crystalline hafnia", "design": {"dopant": "Ca", "codopant": "Y", "share": 50}, "added_cations_1e14_per_cm2": {"Ca": 3.63, "Y": 3.63}, "method": "Learned potentials made this structure. NEP89 quenched the two films, and PET-MAD relaxed them, and then, with every mass set to 25 u, melted the middle of the stack at 5000 K, held it at 3200 K for 4.5 ps, cooled it to 1400 K in 9 ps and then to 100 K, and relaxed it. r²SCAN at 500 eV (PAW, Γ point, dipole correction) then relaxed it for up to 12 steps, towards 0.12 eV/Å. Atoms tagged 0 stayed where the potentials put them, and those tagged 2 moved as one body. The undoped stacks' and crystalline oxides' values were calculated beforehand in the DFT code, with the same PAW files. A threshold shift is the vacuum step of a blank, which is the same stack with a layer of HfO₂, less this stack's.", "check_against_measurements": "This method missed its check: for six elements, differences between mean shifts were 0.32 V off, where 0.25 was allowed and predicting no change gives 0.44. That supports a large change's direction, and not its size. The other quantities are unchecked. No measured shift was compared for Ca. Measured with Y alone, in other stacks: −0.14 V for 0.1 nm of its oxide, and −0.22 V for 0.7 nm (Zheng et al., IEEE Transactions on Electron Devices, 2022).", "limits": "There is no silicon channel, gate metal or fixed charge, and the layer was put at the interface by hand. The potentials have no explicit long-range electrostatics. PET-MAD's energies favour large dipoles more than r²SCAN's do, so it probably exaggerates differences between layers. The slab's free faces can set its gap. The melt's height is fixed by an assumed volume for each oxide, which the added thickness mostly repeats.", "note": "This is one small glass. Its step scatters from glass to glass by 0.6 to 1.2 V, depending on the layer, so only the mean of many is a prediction. A state's shares are as the DFT code divides it among the atoms, and another division would give other shares.", "zero_of_the_shifts": "The blank only adds HfO₂ to HfO₂, which should shift nothing, yet its vacuum step lies 0.26 ± 0.05 V from that of the stack with no layer, for an unknown cause. So the zero of these shifts is unsure by about that much, and those from the blank were mostly more negative than the measured ones.", "threshold_shift_of_all_cells_V": {"mean": -0.735, "standard_error": 0.08, "cells": 128, "mean_from_the_stack_with_no_layer": -0.47}, "r2SCAN": {"vacuum_step_hafnia_less_silica_eV": -0.543, "slab_gap_eV": 4.046, "highest_filled_state_shares": {"O": 0.95, "Si": 0.0, "Hf": 0.04, "Ca": 0.0, "Y": 0.01}, "lowest_empty_state_shares": {"O": 0.55, "Si": 0.04, "Hf": 0.27, "Ca": 0.1, "Y": 0.02}, "threshold_shift_V": -1.315, "largest_force_left_eV_per_angstrom": 0.079, "dopants": {"Ca": {"effective_coordination_number": 4.81, "oxygen_bond_angstrom": 2.397, "share_of_its_oxygens_on_Si": 0.68, "share_of_its_oxygens_on_Hf": 0.37}, "Y": {"effective_coordination_number": 5.26, "oxygen_bond_angstrom": 2.25, "share_of_its_oxygens_on_Si": 0.33, "share_of_its_oxygens_on_Hf": 0.67}}, "Si_O_Si_bridges": 42, "oxygens_on_one_Si": 12, "O_O_bonds": 0}, "structure_from_the_learned_potentials": {"cell_angstrom": [10.5, 10.5, 29.0], "elements": "O O Si O Si O O O O O Si Si O O O O O O O Si O O Si O O O O O Si O O O O Si O Si O Si O O Si O O O Si O O O Si O Si Si Si Si Si O O O O O O O O O Si Si Si Si O Si O Si Hf O O O Hf Hf O O O O O O Hf Hf O O O O O O O O O O O O O O O Hf Hf O O Hf Hf O O Hf Hf O O O Hf O O Hf Hf Hf O Hf O O O O O Hf O O Hf Hf O Hf O O O O Hf Hf O O Hf Hf Ca Y Y Ca O O Ca O O O O Y O Y O O Ca O", "tags": "000100110111100000111011001101010000010101100100101111111100111110000000112212212121222121111221222222112111122221221122112121122211211112121112111111111111111111", "positions_angstrom": [[3.497, 2.172, 6.306], [4.709, 10.22, 8.632], [0.591, 2.062, 8.667], [7.359, 2.52, 9.291], [2.102, 1.363, 6.316], [1.678, 7.81, 5.208], [1.07, 2.081, 10.193], [1.72, 2.811, 14.662], [9.574, 1.588, 8.324], [8.881, 0.88, 10.665], [6.749, 3.927, 9.755], [8.05, 4.391, 12.342], [5.522, 2.099, 12.986], [1.025, 2.388, 5.65], [9.637, 4.157, 6.398], [4.038, 8.484, 5.86], [7.383, 0.137, 8.275], [5.687, 0.768, 6.466], [5.178, 8.114, 10.453], [5.29, 3.57, 12.458], [9.574, 6.503, 10.501], [10.448, 8.305, 8.941], [4.892, 0.912, 9.723], [7.801, 4.624, 10.757], [1.365, 6.654, 7.588], [8.922, 6.267, 8.019], [7.775, 8.291, 9.649], [2.418, 8.134, 9.847], [2.509, 8.99, 5.966], [9.719, 8.283, 12.369], [2.26, 10.498, 5.44], [3.716, 1.288, 10.695], [4.19, 7.248, 8.236], [8.236, 1.189, 9.143], [9.948, 6.637, 5.673], [6.011, 10.142, 7.607], [7.526, 5.428, 5.979], [3.896, 7.318, 9.831], [5.747, 3.474, 6.38], [3.119, 8.546, 12.782], [4.978, 2.168, 6.92], [8.935, 5.632, 12.872], [8.67, 2.879, 12.52], [4.911, 2.234, 8.563], [9.001, 5.64, 6.527], [7.074, 8.73, 12.12], [5.216, 6.1, 6.34], [1.629, 1.094, 7.864], [9.209, 1.376, 12.206], [0.963, 3.523, 8.027], [6.553, 8.95, 10.608], [9.107, 7.367, 9.234], [3.095, 9.394, 14.164], [1.196, 1.344, 14.228], [9.962, 6.656, 12.057], [3.593, 5.964, 10.607], [3.838, 4.208, 12.642], [0.27, 1.291, 12.779], [6.573, 4.87, 8.433], [2.074, 9.091, 7.518], [2.15, 8.689, 15.266], [4.612, 9.568, 14.814], [8.468, 0.199, 13.091], [2.469, 0.4, 13.691], [8.402, 9.047, 12.98], [6.244, 4.941, 6.826], [4.938, 7.596, 6.868], [1.471, 7.997, 8.514], [6.199, 8.6, 7.14], [1.042, 6.544, 5.989], [1.518, 5.007, 5.705], [0.704, 3.779, 6.425], [9.841, 9.287, 19.668], [1.131, 2.62, 19.466], [6.32, 6.452, 21.977], [9.82, 3.929, 21.787], [6.134, 4.061, 19.679], [8.07, 5.337, 22.269], [8.066, 9.216, 23.723], [7.429, 2.731, 18.973], [6.32, 3.928, 21.785], [0.816, 7.876, 19.876], [2.82, 6.451, 21.979], [0.934, 6.21, 12.38], [4.57, 5.338, 22.269], [1.068, 0.089, 22.255], [8.073, 6.777, 23.789], [8.182, 10.447, 20.162], [9.819, 1.208, 21.969], [2.895, 10.326, 18.017], [6.542, 5.119, 17.799], [10.329, 9.64, 17.805], [6.317, 8.067, 18.0], [4.567, 9.217, 23.727], [4.57, 6.776, 23.792], [4.695, 4.019, 15.618], [6.317, 9.18, 21.774], [4.568, 3.963, 23.738], [9.82, 6.454, 21.967], [4.568, 1.521, 23.784], [9.82, 9.183, 21.772], [6.321, 7.926, 23.36], [6.409, 4.752, 15.804], [4.54, 9.99, 20.028], [2.82, 9.178, 21.773], [7.079, 8.359, 16.077], [8.017, 6.468, 18.454], [2.704, 5.789, 15.065], [7.892, 5.141, 20.115], [1.069, 5.337, 22.268], [9.82, 7.925, 23.354], [1.07, 3.963, 23.74], [1.069, 1.52, 23.786], [8.314, 8.468, 14.445], [2.82, 7.926, 23.36], [2.819, 1.204, 21.968], [8.235, 7.957, 19.721], [4.447, 1.107, 18.163], [9.82, 2.67, 23.367], [6.319, 2.67, 23.366], [1.312, 5.132, 20.16], [2.779, 3.998, 15.916], [8.068, 3.963, 23.742], [9.54, 2.01, 17.759], [2.818, 3.927, 21.784], [7.5, 3.072, 15.837], [7.456, 10.41, 16.017], [4.568, 0.088, 22.253], [1.065, 6.776, 23.789], [6.319, 1.204, 21.971], [7.653, 1.63, 17.258], [2.788, 3.708, 19.453], [8.069, 1.521, 23.788], [2.629, 9.119, 19.614], [1.073, 10.428, 20.097], [4.448, 5.099, 20.112], [2.393, 4.934, 17.753], [1.068, 9.216, 23.726], [1.176, 6.331, 18.673], [8.069, 0.091, 22.254], [8.646, 7.446, 16.795], [4.588, 2.591, 19.529], [6.531, 9.334, 19.616], [2.819, 2.67, 23.363], [3.004, 3.564, 10.437], [5.917, 0.845, 14.644], [2.935, 6.299, 12.898], [3.755, 7.418, 16.342], [5.366, 1.603, 16.519], [0.471, 0.65, 15.463], [1.985, 0.092, 11.322], [6.004, 6.752, 15.475], [6.163, 0.092, 10.534], [6.361, 0.358, 18.405], [2.908, 2.488, 17.504], [9.612, 3.501, 19.458], [9.832, 5.526, 18.262], [1.001, 1.086, 17.75], [6.585, 4.468, 13.122], [2.83, 7.562, 18.372], [10.385, 8.968, 15.699], [5.478, 3.647, 10.763]]}, "structure_after_r2SCAN": {"cell_angstrom": [10.5, 10.5, 29.0], "elements": "O O Si O Si O O O O O Si Si O O O O O O O Si O O Si O O O O O Si O O O O Si O Si O Si O O Si O O O Si O O O Si O Si Si Si Si Si O O O O O O O O O Si Si Si Si O Si O Si Hf O O O Hf Hf O O O O O O Hf Hf O O O O O O O O O O O O O O O Hf Hf O O Hf Hf O O Hf Hf O O O Hf O O Hf Hf Hf O Hf O O O O O Hf O O Hf Hf O Hf O O O O Hf Hf O O Hf Hf Ca Y Y Ca O O Ca O O O O Y O Y O O Ca O", "tags": "000100110111100000111011001101010000010101100100101111111100111110000000112212212121222121111221222222112111122221221122112121122211211112121112111111111111111111", "positions_angstrom": [[3.497, 2.172, 6.306], [4.709, 10.22, 8.632], [0.591, 2.062, 8.667], [7.355, 2.513, 9.268], [2.102, 1.363, 6.316], [1.678, 7.81, 5.208], [1.053, 2.078, 10.189], [1.47, 2.676, 14.528], [9.574, 1.588, 8.324], [8.848, 0.818, 10.635], [6.745, 3.914, 9.741], [8.033, 4.285, 12.349], [5.463, 2.013, 12.837], [1.025, 2.388, 5.65], [9.637, 4.157, 6.398], [4.038, 8.484, 5.86], [7.383, 0.137, 8.275], [5.687, 0.768, 6.466], [5.155, 8.111, 10.436], [5.242, 3.501, 12.375], [9.486, 6.504, 10.503], [10.448, 8.305, 8.941], [4.88, 0.91, 9.722], [7.796, 4.558, 10.773], [1.365, 6.654, 7.588], [8.922, 6.267, 8.019], [7.756, 8.303, 9.59], [2.416, 8.138, 9.836], [2.509, 8.99, 5.966], [9.69, 8.168, 12.461], [2.26, 10.498, 5.44], [3.681, 1.267, 10.669], [4.19, 7.248, 8.236], [8.236, 1.189, 9.143], [9.948, 6.637, 5.673], [6.011, 10.142, 7.607], [7.526, 5.428, 5.979], [3.882, 7.306, 9.83], [5.747, 3.474, 6.38], [2.969, 8.499, 12.662], [4.978, 2.168, 6.92], [8.926, 5.521, 12.877], [8.66, 2.778, 12.516], [4.911, 2.234, 8.563], [9.001, 5.64, 6.527], [7.05, 8.637, 12.055], [5.216, 6.1, 6.34], [1.629, 1.094, 7.864], [9.17, 1.266, 12.179], [0.963, 3.523, 8.027], [6.535, 8.936, 10.565], [9.092, 7.378, 9.224], [2.92, 9.21, 14.115], [1.056, 1.168, 14.164], [9.924, 6.566, 12.053], [3.563, 5.947, 10.578], [3.794, 4.149, 12.57], [0.245, 1.109, 12.676], [6.573, 4.87, 8.433], [2.074, 9.091, 7.518], [1.914, 8.46, 15.111], [4.418, 9.288, 14.809], [8.454, 0.085, 13.047], [2.429, 0.295, 13.739], [8.335, 8.955, 12.966], [6.244, 4.941, 6.826], [4.938, 7.596, 6.868], [1.471, 7.997, 8.514], [6.199, 8.6, 7.14], [1.042, 6.544, 5.989], [1.518, 5.007, 5.705], [0.704, 3.779, 6.425], [9.293, 9.077, 19.474], [0.621, 2.424, 19.329], [5.778, 6.24, 21.785], [9.278, 3.717, 21.595], [5.62, 3.852, 19.497], [7.528, 5.125, 22.077], [7.524, 9.004, 23.531], [6.923, 2.513, 18.839], [5.778, 3.716, 21.593], [0.251, 7.66, 19.638], [2.278, 6.239, 21.787], [0.907, 6.09, 12.259], [4.027, 5.126, 22.077], [0.526, -0.123, 22.063], [7.531, 6.565, 23.597], [7.638, 10.226, 19.963], [9.277, 0.996, 21.777], [2.373, 10.119, 17.851], [6.055, 4.902, 17.587], [9.774, 9.507, 17.622], [5.778, 7.866, 17.738], [4.025, 9.005, 23.535], [4.028, 6.564, 23.6], [4.361, 3.787, 15.416], [5.775, 8.968, 21.582], [4.026, 3.751, 23.546], [9.278, 6.242, 21.775], [4.026, 1.309, 23.592], [9.278, 8.971, 21.58], [5.778, 7.714, 23.168], [6.06, 4.546, 15.584], [4.004, 9.78, 19.839], [2.278, 8.966, 21.581], [6.647, 8.208, 15.846], [7.498, 6.257, 18.248], [2.452, 5.627, 15.0], [7.366, 4.948, 19.927], [0.526, 5.125, 22.076], [9.278, 7.713, 23.162], [0.528, 3.751, 23.548], [0.527, 1.308, 23.594], [8.112, 8.364, 14.409], [2.278, 7.714, 23.168], [2.277, 0.992, 21.776], [7.68, 7.745, 19.52], [3.94, 0.888, 18.074], [9.278, 2.458, 23.175], [5.777, 2.458, 23.173], [0.762, 4.929, 19.974], [2.458, 3.831, 15.826], [7.526, 3.751, 23.55], [9.055, 1.859, 17.587], [2.276, 3.715, 21.592], [7.035, 2.795, 15.66], [6.955, 10.273, 15.828], [4.026, -0.124, 22.061], [0.523, 6.564, 23.597], [5.777, 0.992, 21.779], [7.176, 1.419, 17.137], [2.28, 3.501, 19.318], [7.527, 1.309, 23.596], [2.08, 8.912, 19.435], [0.525, 10.217, 19.904], [3.934, 4.906, 19.911], [1.93, 4.74, 17.618], [0.526, 9.004, 23.534], [0.653, 6.102, 18.475], [7.527, -0.121, 22.062], [8.173, 7.262, 16.657], [4.083, 2.378, 19.426], [5.997, 9.096, 19.424], [2.277, 2.458, 23.171], [2.922, 3.548, 10.416], [5.435, 0.799, 14.588], [2.877, 6.215, 12.896], [3.486, 7.236, 16.352], [4.859, 1.469, 16.461], [0.275, 0.447, 15.341], [2.003, -0.024, 11.299], [5.653, 6.543, 15.203], [6.145, 0.079, 10.527], [5.848, 0.114, 18.231], [2.44, 2.302, 17.399], [9.101, 3.33, 19.292], [9.311, 5.306, 18.062], [0.509, 0.926, 17.643], [6.539, 4.363, 13.096], [2.299, 7.361, 18.209], [10.141, 8.75, 15.599], [5.448, 3.65, 10.704]]}, "run_times": ["melt and quench of 2 cells with the learned potential PET-MAD, 64 runs (162 atoms): 2,284 to 5,014 s each on 4 vCPUs (AMD EPYC, Intel Xeon).", "r²SCAN relaxation, 128 runs (162 atoms): 101 to 951 s each on 16 vCPUs (AMD EPYC, Intel Xeon).", "HSE06 single point, 4 runs (162 atoms): 421 to 576 s each on 16 vCPUs (AMD EPYC)."]}